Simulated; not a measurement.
{"title": "Selective deposition: binding and first reactions of RuO₄ [ruthenium tetroxide] on dried amorphous SiO₂, with strained, exposed Si and 1.4 free OH per nm²", "notation": "A star marks what is bound to the surface.", "series": [{"series": "Selective deposition: RuO₄ [ruthenium tetroxide] on each surface", "what_changes": "the surface"}, {"series": "Selective deposition: each precursor on dried amorphous SiO₂, with strained, exposed Si and 1.4 free OH per nm²", "what_changes": "the precursor"}], "method": {"slab": "The slab was cut from a glass that the learned potential PET-MAD-S 1.6 quenched from the melt, and that r²SCAN+rVV10 relaxed to zero stress. Its lower part is held, and the cut bonds there are capped with H or OH. That potential chose which silanols to condense, and annealed the top, and r²SCAN+rVV10 then chose among several forms. For this record DFT relaxed all but the 34 held atoms of the slab's 95 (Si₂₉H₈O₅₈), in a periodic cell of 12.05 by 12.04 Å at 91° (1.45 nm²) that is 27.5 Å high.", "dft": "Plane-wave PAW DFT, with a cutoff of 540 eV (around which the plane waves fade out), the Γ point alone, Gaussian smearing of 0.01 eV and a dipole correction. Each gas is one molecule in a box, at the same cutoff. Structures were converged on r²SCAN+rVV10's own forces, to 0.03 eV/Å unless a doubt says otherwise, by our optimiser, in which a learned potential only chooses the next point. Each energy is then a single point with a search for lower electronic states, magnetic ones included. The values in HSE06-D3(BJ), optB88-vdW, rev-vdW-DF2 and ωB97M-V are such single points on r²SCAN+rVV10's structures, and not those methods' own minima or saddles. ωB97M-V was run only where r²SCAN+rVV10 gives the slab a gap of over 1.2 eV in all the states concerned.", "search_for_poses": "Poses of the whole molecule were proposed by the learned potential PET-MAD-S 1.6.0 and another learned potential, from 208 starts and by brief heating. DFT relaxed 6 of the lowest. The bound state is the lowest that stayed whole, of those and of the reactions' own starts, and a lower one may exist.", "search_for_reactions": "The sorts of reaction were chosen by rule, from the molecule's groups and the face's sites. Each was searched with the potential PET-MAD (PET-MAD-S 1.6, learned from r²SCAN without spin), with D3(BJ) added, from many docked starts at a few sites of each kind and from the lowest poses, by climbing from half-made bonds and by driving them. A second search with a learned potential proposed further paths. DFT followed the likeliest paths of the likeliest sorts, going by their tops and by how firmly their products are held. A product is its own path's, and a lower one may lie at another site. A saddle has a negative curvature in DFT, and was followed down on both sides. No barrier was searched for between the gas, the bound state and a path's own start, unless its outcome or doubts say so. A lower path, or another reaction altogether, may exist.", "warnings": "The optimiser's points go through the program's interface for dynamics, which can warn of a trajectory's energy whenever the search jumps to an unrelated structure. A real change of electronic state at a given structure shows against its single point, and is then listed as a doubt.", "states": "All of these are r²SCAN+rVV10's, unless a key names another method. An atom's number is its place in the cell, and a bonded neighbour is any atom within about 1.3 times the sum of the covalent radii, which at a saddle can be a mere contact. Energies count from the surface before the step, with any arriving gas far away. An imaginary wavenumber is from DFT's curvature along a direction that the optimiser's model gave, so its size is a lower limit. Atoms' moments are Hirshfeld's. A slab's gap and edges are those of the whole thin slab at its k-points, surface states and underside included, so they aren't the material's own. Where a molecule has no bound empty level, its LUMO is a state of its box. The dipole is the whole cell's, and is positive where its positive end is on top. Positions are those of the molecule and the atoms that hold it, with the vacuum along +z."}, "known_errors": ["This method's transition states missed our check against measurements: r²SCAN+rVV10 put 18 of 19, mostly of small molecules on silicon and metals, lower against the gas than experiments do, and was off by 0.38 eV on average (76% of their mean size, or 3.7 decades in a rate at 250 °C), and rev-vdW-DF2 by 0.30 eV (59%). A second check judged r²SCAN+rVV10's mean errors by pass marks that we fixed beforehand. Its measurements are mostly of small molecules, and its desorptions mostly of weakly bound ones, near 200 K. The 55 free-energy barriers to desorption from metals were 22% off, mostly too high, which passes, but is no better than guessing one value for all (rev-vdW-DF2 was 30% off, mostly too low, and misses). Without Au and Ag r²SCAN+rVV10's error is 32%, which would miss. The 31 on bare oxides and graphite were 18% off, which passes (rev-vdW-DF2 was 29% off, and misses). The 20 prefactors of desorption were 1.5 decades off, mostly too high, which only just passes, but is no better than guessing one value for all. The 16 free-energy barriers to a first reaction on metals were 26% off, mostly too low, which misses (rev-vdW-DF2 was 26% off, mostly too low, and misses). The 14 free-energy barriers to a layer's decomposition on metals were 51% off, mostly too high, which misses, and is no better than guessing one value for all (rev-vdW-DF2 was 50% off, and misses). The worst was four times too high, in a perfect layer that left its fragments no free site, and 3 more layers gave no value. The 10 chances that a precursor reacts at a collision were 4.2 decades off, too high in 8, which misses, and is no better than guessing one value for all (rev-vdW-DF2 was 4.0 decades off, too high in 8, and misses). About half of those references are our estimates from the dose that saturates a face, whereas the calculation is for its best site. The 12 chances that H₂ or CH₄ reacts at a collision with a metal were 1.6 decades off, too high in 12, which passes (rev-vdW-DF2 was 1.0 decades off, too high in 10, and passes). The 43 full layers' densities were 27% off, which misses. On metals the outcome was right for 42 of 43 molecules that react on heating, and 18 of 27 that leave whole, which misses. Another 5 of its slowest cases hadn't ended. No rate was checked for a precursor of Mo, Ru or Hf, on a native oxide, or for any precursor on a layer.", "In r²SCAN+rVV10, 39 bound states moved by 0.02 eV on average (1% of the binding), and by 0.2 eV at most. The tops of 34 fastest reactions moved by 0.11 eV (11% of the barrier): four were lower by 0.1 to 0.5 eV, and three were higher, the worst by 0.8 and 1.2 eV. Once a slower reaction's top fell by 0.5 eV, which made it the fastest. Both searches share their potentials and their rules for sites, so they can miss the same path.", "Outside the rates, energies are electronic ones, extrapolated to no smearing, with no zero-point, thermal or entropy terms and no spin–orbit coupling. They hold for this slab and coverage, and the slab's size wasn't varied for this case.", "The face is one ideal slab, without steps, defects or impurities other than any that its description names, and it carries one such molecule in each cell.", "These are calculated steps on ideal slabs, and no forecast of whether or where a film grows, even where the methods agree. A rule that we built on such steps called 22 of 50 published cases of selective deposition rightly (44%), where always saying “no selectivity” gets 25.", "The dried SiO₂ slab isn't in its lowest form. The values here count from the slab as it was prepared, unless they say otherwise."], "doubts": ["This is one patch of 1.5 nm² of one glass, whose sites differ from each other and from other patches'. It has strained small rings, and hollows about 5 Å deep. Its two silanols are a vicinal pair, with no hydrogen bond. One top Si is strongly flattened, and may be unusually reactive."], "binding": {"value": {"quantity": "adsorption energy, which is negative where it binds. With its sign turned it's the barrier to desorption, if none lies in the way of adsorption", "eV": {"HSE06-D3(BJ)": -0.73, "optB88-vdW": -0.8, "rev-vdW-DF2": -0.64}}, "relaxed_poses_above_the_lowest_in_r²SCAN+rVV10_eV": "0.00, 0.01, 0.01, 0.21, 0.23, 0.28. These are the relaxations' own energies, before any search for a lower magnetic state.", "held_by": "1 bond between its O and the face's Si and 1 bond between its Ru and the face's O", "shortest_distances_Å": {"its O to the face's Si": 1.75, "its Ru to the face's O": 2.29}, "its_most_stretched_bond": "Ru–O, by 7%", "states": {"the surface alone": {"bonded_neighbours_Å": {"O66": "Si71 1.66, Si57 1.67", "Si71": "O65 1.65, O66 1.66, O78 1.67, O90 1.69"}, "bader_charges_e": {"O66": -1.66, "Si71": 3.31}, "gap_eV": {"r²SCAN+rVV10": 5.8, "HSE06-D3(BJ)": 6.91}, "band_edges_from_the_vacuum_eV": {"r²SCAN+rVV10": {"highest_filled": -8.0, "lowest_empty": -2.2}, "HSE06-D3(BJ)": {"highest_filled": -8.93, "lowest_empty": -2.02}}, "dipole_e_Å": -0.41}, "the free molecule": {"bonded_neighbours_Å": {"Ru96": "O100 1.68, O97 1.68, O99 1.68, O98 1.68", "O100": "Ru96 1.68"}, "bader_charges_e": {"Ru96": 2.42, "O100": -0.61}, "homo_lumo_gap_eV": {"r²SCAN+rVV10": 3.5, "HSE06-D3(BJ)": 4.49}}, "the bound molecule": {"bonded_neighbours_Å": {"O66": "Si57 1.67, Si71 1.93, Ru96 2.29", "Si71": "O65 1.66, O78 1.68, O90 1.70, O100 1.75, O66 1.93", "Ru96": "O99 1.67, O98 1.67, O97 1.68, O100 1.80, O66 2.29", "O100": "Si71 1.75, Ru96 1.80"}, "bader_charges_e": {"O66": -1.53, "Si71": 3.33, "Ru96": 2.45, "O100": -1.02, "sum over the atoms from the gas": -0.19}, "gap_eV": {"r²SCAN+rVV10": 0.7, "HSE06-D3(BJ)": 1.66}, "dipole_e_Å": -0.15}}, "vibrations": {"method": "r²SCAN+rVV10, harmonic, with imaginary wavenumbers written as negative", "moving_atoms": "O5RuSi", "zero_point_energy_less_the_reactants_eV": 0.03, "wavenumbers_per_cm": [980, 977, 963, 797, 746, 667, 609, 515, 472, 426, 366, 362, 331, 327, 263, 183, 163, 127, 110, 71, 36]}, "positions_Å": "Si57 11.59 -1.41 12.92; O65 10.37 1.34 13.40; O66 10.48 -0.97 14.09; Si71 9.34 0.55 14.44; O78 8.69 2.02 14.93; O90 7.88 -0.32 14.46; Ru96 10.66 -1.39 16.33; O97 10.54 -1.36 18.01; O98 12.29 -1.50 16.00; O99 9.82 -2.75 15.85; O100 9.94 0.24 16.05"}, "reactions": [{"sort": "addition of its Ru=O across a bond of the face's Si", "equation": "RuO₄ → RuO₄*, with its Ru=O added across a bond of the face's Si, which opens", "reacting_bonds": {"where_the_path's_search_began": "with the molecule's Ru brought to an O atom bonded to two Si, and its O to a Si atom bonded to four O, across the bond between those", "bonds_to_form": ["Ru96–O66", "O100–Si71"], "bonds_to_break": ["O66–Si71"]}, "outcome": "No barrier was found along this path. DFT followed it downhill to the reacted state. It starts 0.88 eV below the reactants apart, with the gas's nearest atom 1.7 Å from one of the surface's. That took a rough scan of the bonds' lengths out of a shallow minimum, which rose by no more than 0.01 eV. At the path's start the molecule had already made a five-fold adduct with the face. Driven back in DFT, that met no clear barrier.", "clusters": "A value “on a cluster” is the slab's in HSE06-D3(BJ), plus the named method's less HSE06-D3(BJ)'s on H6O8RuSi2, which is cut from each structure around the reacting atoms, with H on its 6 cut bonds. A gas is its own cluster. Those runs are the DFT code's, all-electron and scalar-relativistic, with the functionals in x2c-TZVPPall with added diffuse functions, and with no counterpoise correction. CCSD(T) is on restricted Hartree–Fock orbitals, with a frozen core and frozen natural orbitals, in x2c-TZVPPall, and MP2 adds the step to x2c-QZVPPall with diffuse functions, without extrapolating. Whatever the cluster leaves out, such as most of a molecule's binding by dispersion, stays the hybrid's.", "values": [{"quantity": "reaction energy with all the products on the surface, from the reactants apart", "eV": {"r²SCAN+rVV10": -1.03, "HSE06-D3(BJ)": -0.92, "optB88-vdW": -0.93, "rev-vdW-DF2": -0.73}, "agreement": "The slab's 4 methods with dispersion agree on the sign, and span 0.30 eV, or 29% of r²SCAN+rVV10's value."}], "notes": ["CCSD(T) on a cluster gave no energy for the arriving gas, the path's start and the path's end. Its T₁ diagnostic of 0.031 is too large for one reference to be trusted.", "In HSE06-D3(BJ) the atoms' moments differ much from r²SCAN+rVV10's in the path's end.", "ωB97M-V on a cluster gave no energy for the path's end. A closed shell or a doublet on the cluster can't stand for the slab's spin."], "states": [{"state": "the path's start", "is": "a minimum", "lengths_Å": {"Ru96–O66": 2.28, "O100–Si71": 1.75, "O66–Si71": 1.94}, "bonded_neighbours_Å": {"O66": "Si57 1.67, Si71 1.94, Ru96 2.28", "Si71": "O65 1.66, O78 1.68, O90 1.70, O100 1.75, O66 1.94", "Ru96": "O99 1.67, O98 1.67, O97 1.68, O100 1.80, O66 2.28", "O100": "Si71 1.75, Ru96 1.80"}, "bader_charges_e": {"O66": -1.53, "Si71": 3.33, "Ru96": 2.45, "O100": -1.03, "sum over the atoms from the gas": -0.19}, "gap_eV": {"r²SCAN+rVV10": 0.71, "HSE06-D3(BJ)": 1.67}, "dipole_e_Å": -0.15}, {"state": "the path's end", "is": "a minimum", "energy_eV": -1.03, "lengths_Å": {"Ru96–O66": 2.0, "O100–Si71": 1.64, "O66–Si71": 2.74}, "bonded_neighbours_Å": {"O66": "Si57 1.63, Ru96 2.00", "Si71": "O78 1.62, O65 1.63, O100 1.64, O90 1.66", "Ru96": "O99 1.68, O98 1.68, O97 1.69, O100 1.89, O66 2.00", "O100": "Si71 1.64, Ru96 1.89"}, "bader_charges_e": {"O66": -1.36, "Si71": 3.34, "Ru96": 2.5, "O100": -1.23, "sum over the atoms from the gas": -0.37}, "gap_eV": {"r²SCAN+rVV10": 1.3, "HSE06-D3(BJ)": 2.47}, "dipole_e_Å": -0.3}]}, {"sort": "scission of its Ru–O bond", "equation": "RuO₄ → RuO₃* + O*, opening one of the face's Si–O bonds", "reacting_bonds": {"where_the_path's_search_began": "with the molecule's Ru brought to an O atom bonded to two Si, and its O to a Si atom bonded to four O, across the bond between those", "bonds_to_form": ["Ru96–O90", "O98–Si71"], "bonds_to_break": ["Ru96–O98", "O90–Si71"]}, "outcome": "One saddle was found on the path. The product has a lower form, which a learned potential found and DFT relaxed, and the way to it wasn't calculated. The reaction energy is that form's.", "doubts": ["Some of these results are doubtful; see the notes after them."], "values": [{"quantity": "barrier, from the bound molecule to the highest saddle", "eV": {"r²SCAN+rVV10": 0.63, "HSE06-D3(BJ)": 0.49, "optB88-vdW": 0.65, "rev-vdW-DF2": 0.69}, "agreement": "The slab's 4 methods with dispersion span 0.20 eV, or 32% of r²SCAN+rVV10's value."}, {"quantity": "energy of the highest saddle, from the reactants apart", "eV": {"r²SCAN+rVV10": -0.25, "HSE06-D3(BJ)": -0.24, "optB88-vdW": -0.16, "rev-vdW-DF2": 0.05}, "agreement": "The slab's 4 methods with dispersion disagree on the sign, and span 0.30 eV, or 120% of r²SCAN+rVV10's value."}, {"quantity": "reaction energy with all the products on the surface, from the reactants apart", "eV": {"r²SCAN+rVV10": -0.79, "HSE06-D3(BJ)": -1.17, "optB88-vdW": -0.45, "rev-vdW-DF2": -0.11}, "agreement": "The slab's 4 methods with dispersion agree on the sign, and span 1.06 eV, or 134% of r²SCAN+rVV10's value."}], "notes": ["In HSE06-D3(BJ) the atoms' moments differ much from r²SCAN+rVV10's in the path's start.", "optB88-vdW's values are less sure, since the program warned of the settled product (changed spin).", "rev-vdW-DF2's values are less sure, since the program warned of the settled product (changed spin)."], "states": [{"state": "the saddle", "is": "a saddle", "energy_eV": -0.25, "lengths_Å": {"Ru96–O90": 1.88, "O98–Si71": 1.61, "Ru96–O98": 2.34, "O90–Si71": 3.04}, "angles_deg": {"O98–Ru96–O90": 89, "Si71–O90–Ru96": 83, "Ru96–O98–Si71": 115, "O90–Si71–O98": 72}, "imaginary_wavenumber_per_cm": 60, "bonded_neighbours_Å": {"Si71": "O98 1.61, O78 1.63, O66 1.64, O65 1.64", "O90": "Si69 1.67, Ru96 1.88", "Ru96": "O100 1.67, O99 1.68, O97 1.70, O90 1.88, O98 2.34", "O98": "Si71 1.61, Ru96 2.34"}, "bader_charges_e": {"Si71": 3.33, "O90": -1.23, "Ru96": 2.37, "O98": -1.25, "sum over the atoms from the gas": -0.46}, "moments_muB": {"cell": 0.0, "O98": 0.34, "O97": -0.34, "Ru96": -0.25, "O99": 0.22}, "gap_eV": {"r²SCAN+rVV10": 0.47, "HSE06-D3(BJ)": 1.38}, "dipole_e_Å": -0.36}, {"state": "the settled product", "bonded_neighbours_Å": {"Si71": "O78 1.61, O65 1.62, O66 1.63, O98 1.64", "O90": "Si69 1.65, Ru96 1.86", "Ru96": "O99 1.68, O100 1.69, O97 1.72, O90 1.86", "O98": "Si71 1.64"}, "bader_charges_e": {"Si71": 3.34, "O90": -1.25, "Ru96": 2.29}, "moments_muB": {"cell": 0.0, "O98": 0.87, "Ru96": -0.47, "O97": -0.39}, "gap_eV": {"r²SCAN+rVV10": 0.11, "HSE06-D3(BJ)": 1.91}, "dipole_e_Å": -0.61}], "notes_on_the_results": {"doubts": ["Its top has no imaginary vibration among the atoms that were moved, so it's very flat, or needs more of the face to move.", "At the path's start Si71–O90 parted already. No saddle was located for that, and one may lie higher."]}}, {"sort": "addition of the face's O–H to its oxo ligand", "equation": "O–H* + RuO₄ → O–RuO₃(OH)*", "reacting_bonds": {"where_the_path's_search_began": "at an OH bonded to one Si, with that group's own hydrogen", "bonds_to_form": ["H92–O97", "Ru96–O91"], "bonds_to_break": ["O91–H92"]}, "outcome": "One saddle was found on the path.", "values": [{"quantity": "barrier, from the bound molecule to the highest saddle", "eV": {"r²SCAN+rVV10": 1.49, "HSE06-D3(BJ)": 1.47, "optB88-vdW": 1.38, "rev-vdW-DF2": 1.37}, "agreement": "The slab's 4 methods with dispersion span 0.12 eV, or 8% of r²SCAN+rVV10's value."}, {"quantity": "energy of the highest saddle, from the reactants apart", "eV": {"r²SCAN+rVV10": 0.61, "HSE06-D3(BJ)": 0.75, "optB88-vdW": 0.58, "rev-vdW-DF2": 0.73, "ωB97M-V": 0.87}, "agreement": "The slab's 5 methods with dispersion agree on the sign, and span 0.29 eV, or 48% of r²SCAN+rVV10's value."}, {"quantity": "reaction energy with all the products on the surface, from the reactants apart", "eV": {"r²SCAN+rVV10": 0.38, "HSE06-D3(BJ)": 0.51, "optB88-vdW": 0.36, "rev-vdW-DF2": 0.54, "ωB97M-V": 0.54}, "agreement": "The slab's 5 methods with dispersion agree on the sign, and span 0.18 eV, or 47% of r²SCAN+rVV10's value."}], "notes": ["In HSE06-D3(BJ) the atoms' moments differ much from r²SCAN+rVV10's in the path's end.", "In ωB97M-V the atoms' moments differ much from r²SCAN+rVV10's in the path's end."], "states": [{"state": "the saddle", "is": "a saddle", "energy_eV": 0.61, "lengths_Å": {"H92–O97": 1.11, "Ru96–O91": 2.23, "O91–H92": 1.33}, "angles_deg": {"O91–H92–O97": 135, "H92–O91–Ru96": 68}, "imaginary_wavenumber_per_cm": 776, "bonded_neighbours_Å": {"O91": "Si72 1.61, Ru96 2.23", "H92": "O97 1.11", "Ru96": "O100 1.67, O98 1.68, O99 1.68, O97 1.81, O91 2.23", "O97": "H92 1.11, Ru96 1.81"}, "bader_charges_e": {"O91": -1.44, "H92": 0.65, "Ru96": 2.44, "O97": -0.85, "sum over the atoms from the gas": -0.07}, "gap_eV": {"r²SCAN+rVV10": 1.52, "HSE06-D3(BJ)": 2.59}, "dipole_e_Å": -0.31}, {"state": "the path's end", "is": "a minimum", "energy_eV": 0.38, "lengths_Å": {"H92–O97": 0.97, "Ru96–O91": 2.01, "O91–H92": 1.87}, "bonded_neighbours_Å": {"O91": "Si72 1.62, Ru96 2.01", "H92": "O97 0.97", "Ru96": "O100 1.68, O98 1.68, O99 1.69, O97 1.91, O91 2.01", "O97": "H92 0.97, Ru96 1.91"}, "bader_charges_e": {"O91": -1.36, "H92": 0.62, "Ru96": 2.46, "O97": -0.93, "sum over the atoms from the gas": -0.12}, "gap_eV": {"r²SCAN+rVV10": 1.67, "HSE06-D3(BJ)": 2.81}, "dipole_e_Å": -0.36}]}], "rates": {"about": "Rates are by transition-state theory, from each named method's energies on r²SCAN+rVV10's structures, with a value for each temperature. The spread is the range of the methods' logarithms. rev-vdW-DF2 and optB88-vdW are close kin, so their agreement shows little. Gases are ideal, with their translation, rigid rotation, symmetry number and spin. Calculated vibrations are r²SCAN+rVV10's harmonic ones, of the whole molecule and of the surface's light atoms that it engages. A small imaginary one counts as real, and any under 50 cm⁻¹ is raised to that. Estimated vibrations come from a rule of ours, which turns a gas's rigid motions into soft vibrations and is fitted to calculated ones, so their prefactors are only typical ones. On 919 calculated states, most of them outside that fit, it misses the free energy's thermal part by 12% on average (about 13-fold in a rate at 280 °C), and by far more with bulky ligands, so it's shifted to match a like calculated state where there is one. Every site is taken to cover 0.2 nm², to match the calculated one, to ignore its neighbours and to trap each molecule that strikes it while it's empty. Desorption follows from that by detailed balance. “At once” marks a constant over kT/h, about 10¹³ s⁻¹, where this theory fails and no spread is given. A reaction's rate is how fast an unreacted site is converted for good, if that were its only reaction. A product can fall back until its by-product leaves, or until a further step uses it up, which is assumed to take a second. Only the time that a site spends unreacted is counted, so a rate can exceed that step's. A reaction with no barrier, whose product lies below the bound molecule, is taken straight from the gas, with no wait as that molecule, so its rate is an upper limit. The rate includes the wait for a molecule, so it can't exceed the collisions, and methods that all reach that limit may still differ on the barrier. Tunnelling, other conformers and a weakly bound molecule's free gliding are left out, so the spread isn't the whole error. These are single steps on an ideal face, and not rates of growth.", "celsius": [150, 250, 350, 450], "gas_pressure_Pa": 10, "log10_collisions_with_a_site_per_second": [4.3, 4.3, 4.2, 4.2], "the_whole_molecule": {"vibrations": "calculated", "entropy_of_adsorption_J_per_mol_K_at_250_C_and_1_bar": -167, "desorption": {"log10_prefactor_per_second_at_250_C": 16.7, "arrhenius_activation_energy_eV_at_250_C": {"r²SCAN+rVV10": 0.78, "rev-vdW-DF2": 0.54, "optB88-vdW": 0.7, "HSE06-D3(BJ)": 0.62}, "log10_rate_constant_per_second": {"rev-vdW-DF2": [10.3, 11.6, 12.4, 13.0], "optB88-vdW": [8.4, 10.0, 11.1, 11.8], "HSE06-D3(BJ)": [9.3, 10.7, 11.7, 12.3]}}, "log10_share_of_sites_taken_if_it_did_not_react": {"r²SCAN+rVV10": [-3.1, -5.0, -6.2, -7.1], "rev-vdW-DF2": [-6.0, -7.3, -8.2, -8.8], "optB88-vdW": [-4.1, -5.7, -6.8, -7.6], "HSE06-D3(BJ)": [-5.0, -6.5, -7.5, -8.2], "spread": [2.9, 2.3, 2.0, 1.7]}}, "reactions": [{"equation": "RuO₄ → RuO₄*, with its Ru=O added across a bond of the face's Si, which opens", "note": "No barrier was found on the path to its product. By r²SCAN+rVV10 at 150 °C its product mostly falls back, so its rate rests on the assumed further step, and would be higher if that is quicker.", "vibrations": "calculated", "log10_rate_of_first_reaching_its_product_per_site_per_second": {"r²SCAN+rVV10": [4.3, 4.3, 4.2, 4.2], "rev-vdW-DF2": [4.3, 4.2, 4.2, 4.1], "optB88-vdW": [4.3, 4.3, 4.2, 4.2], "HSE06-D3(BJ)": [4.3, 4.3, 4.2, 4.2], "spread": [0.0, 0.1, 0.0, 0.1]}, "log10_rate_per_site_per_second_if_it_were_the_only_reaction": {"r²SCAN+rVV10": [-1.8, -4.0, -5.4, -6.4], "rev-vdW-DF2": [-5.3, -6.8, -7.8, -8.5], "optB88-vdW": [-2.9, -4.9, -6.2, -7.1], "HSE06-D3(BJ)": [-3.1, -5.0, -6.3, -7.2], "spread": [3.5, 2.8, 2.4, 2.1]}}, {"equation": "RuO₄ → RuO₃* + O*, opening one of the face's Si–O bonds", "note": "By r²SCAN+rVV10 at 150 °C its product mostly falls back, so its rate rests on the assumed further step, and would be higher if that is quicker.", "vibrations": "calculated and estimated", "over_its_transition_state_from_the_bound_molecule": {"log10_prefactor_per_second_at_250_C": 12.9, "log10_rate_constant_per_second": {"r²SCAN+rVV10": [4.7, 6.2, 7.3, 8.1], "rev-vdW-DF2": [4.0, 5.7, 6.9, 7.7], "optB88-vdW": [4.6, 6.1, 7.2, 8.0], "HSE06-D3(BJ)": [6.4, 7.7, 8.5, 9.1], "spread": [2.4, 2.0, 1.6, 1.4]}}, "log10_rate_per_site_per_second_if_it_were_the_only_reaction": {"r²SCAN+rVV10": [-4.6, -6.2, -7.3, -8.1], "rev-vdW-DF2": [-12.8, -12.8, -12.8, -12.8], "optB88-vdW": [-8.7, -9.6, -10.1, -10.5], "HSE06-D3(BJ)": [-0.1, -2.6, -4.3, -5.4], "spread": [12.7, 10.2, 8.5]}}, {"equation": "O–H* + RuO₄ → O–RuO₃(OH)*", "note": "By r²SCAN+rVV10 at 150 °C its product mostly falls back, so its rate rests on the assumed further step, and would be higher if that is quicker.", "vibrations": "calculated and estimated", "over_its_transition_state_from_the_bound_molecule": {"log10_prefactor_per_second_at_250_C": 12.9, "log10_rate_constant_per_second": {"r²SCAN+rVV10": [-4.9, -1.5, 0.8, 2.5], "rev-vdW-DF2": [-3.4, -0.3, 1.8, 3.3], "optB88-vdW": [-3.6, -0.4, 1.7, 3.3], "HSE06-D3(BJ)": [-4.7, -1.3, 0.9, 2.6], "spread": [1.5, 1.2, 1.0, 0.8]}}, "log10_rate_per_site_per_second_if_it_were_the_only_reaction": {"r²SCAN+rVV10": [-18.6, -17.5, -16.8, -16.2], "rev-vdW-DF2": [-20.5, -19.1, -18.1, -17.4], "optB88-vdW": [-18.3, -17.3, -16.6, -16.1], "HSE06-D3(BJ)": [-20.1, -18.8, -17.8, -17.1], "spread": [2.2, 1.8, 1.5, 1.3]}}]}, "run_times": ["placing of the adsorbate's starts, by geometry alone: 2 s on 4 vCPUs (Intel Xeon).", "relaxations with a learned potential, and not DFT, 2 runs (100 atoms): 3 to 21 s each on one shared H100.", "anneals by molecular dynamics, and relaxations with a learned potential, and not DFT, 4 runs (100 atoms): 40 to 70 s each on one shared H100.", "search for poses with the learned potential PET-MAD-S 1.6.0 and D3 (100 atoms): 1,533 s on 16 vCPUs (AMD EPYC).", "r²SCAN+rVV10 relaxation, with the learned potential PET-MAD choosing the steps, 12 runs (95 to 100 atoms): 41 to 280 s each on 16 vCPUs (AMD EPYC, Intel Xeon).", "r²SCAN+rVV10 single point, with a search for lower electronic states, 18 runs (95 to 100 atoms): 50 to 536 s each on 16 vCPUs (AMD EPYC, Intel Xeon).", "r²SCAN+rVV10 relaxation of a molecule in the DFT code, with the learned potential PET-MAD choosing the steps (5 atoms): 27 s on 8 vCPUs (AMD EPYC).", "r²SCAN+rVV10 single point of a molecule in the DFT code, with a search for lower electronic states (5 atoms): 35 s on 8 vCPUs (AMD EPYC).", "search for the step's paths with the learned potential PET-MAD and D3(BJ), 3 runs (100 atoms): 1,906 to 18,909 s each on 16 vCPUs (AMD EPYC, Intel Xeon).", "first guesses at the step's saddles with the learned potential PET-MAD and D3(BJ), 3 runs (100 atoms): 352 to 761 s each on 16 vCPUs (AMD EPYC).", "searches for saddles and their ends with a learned potential, and not DFT, 9 runs (100 atoms): 23 to 282 s each on one shared H100.", "turning groups about their bonds, with no energies, 3 runs: 2 to 3 s each on 4 vCPUs (AMD EPYC, Intel Xeon).", "checks of the proposed structures with the learned potential PET-MAD and D3(BJ), 3 runs (100 atoms): 191 to 372 s each on 8 vCPUs (AMD EPYC).", "r²SCAN+rVV10 search for saddles and their ends in the DFT code, with the learned potential PET-MAD choosing the steps, 4 runs (100 atoms): 527 to 3,527 s each on 32 vCPUs (AMD EPYC, Intel Xeon).", "rev-vdW-DF2 single point of a molecule in the DFT code, with a search for lower electronic states (5 atoms): 14 s on 8 vCPUs (AMD EPYC).", "optB88-vdW single point of a molecule in the DFT code, with a search for lower electronic states (5 atoms): 13 s on 8 vCPUs (AMD EPYC).", "HSE06-D3(BJ) single point of a molecule in the DFT code, with a search for lower electronic states (5 atoms): 16 s on 8 vCPUs (AMD EPYC).", "rev-vdW-DF2 single point, with a search for lower electronic states, 3 runs (95 to 100 atoms): 39 to 107 s each on 16 vCPUs (AMD EPYC).", "optB88-vdW single point, with a search for lower electronic states, 3 runs (95 to 100 atoms): 43 to 122 s each on 16 vCPUs (AMD EPYC, Intel Xeon).", "HSE06-D3(BJ) single point, with a search for lower electronic states, 3 runs (95 to 100 atoms): 184 to 1,228 s each on 16 vCPUs (AMD EPYC, Intel Xeon).", "rev-vdW-DF2 single points on 2 structures in the DFT code, with a search for lower electronic states (100 atoms): 259 s on 16 vCPUs (Intel Xeon).", "optB88-vdW single points on 2 structures in the DFT code, with a search for lower electronic states (100 atoms): 317 s on 16 vCPUs (Intel Xeon).", "HSE06-D3(BJ) single points on 2 structures in the DFT code, with a search for lower electronic states (100 atoms): 679 s on 16 vCPUs (AMD EPYC).", "rev-vdW-DF2 single points on 3 structures in the DFT code, with a search for lower electronic states, 2 runs (100 atoms): 155 to 481 s each on 16 vCPUs (AMD EPYC, Intel Xeon).", "optB88-vdW single points on 3 structures in the DFT code, with a search for lower electronic states, 2 runs (100 atoms): 159 to 194 s each on 16 vCPUs (AMD EPYC).", "HSE06-D3(BJ) single points on 3 structures in the DFT code, with a search for lower electronic states, 2 runs (100 atoms): 1,288 to 1,792 s each on 16 vCPUs (AMD EPYC, Intel Xeon).", "ωB97M-V single point of a molecule in the DFT code, with a search for lower electronic states (5 atoms): 36 s on 8 vCPUs (AMD EPYC).", "ωB97M-V single point, with a search for lower electronic states (95 atoms): 1,075 s on 16 vCPUs (Intel Xeon).", "ωB97M-V single points on 3 structures in the DFT code, with a search for lower electronic states (100 atoms): 2,893 s on 16 vCPUs (AMD EPYC).", "r²SCAN+rVV10 force constants by finite differences in the DFT code, 5 runs (95 to 100 atoms): 117 to 1,646 s each on 16 vCPUs (AMD EPYC, Intel Xeon).", "r²SCAN+rVV10 force constants by finite differences in the DFT code (5 atoms): 96 s on 8 vCPUs (AMD EPYC).", "single points of a molecule or a capped cluster in HSE06-D3(BJ), ωB97M-V, r²SCAN+rVV10, in a triple-zeta basis, in the DFT code, 3 runs (5 to 17 atoms): 26 to 33 s each on 8 vCPUs (Intel Xeon).", "CCSD(T) of a molecule or a capped cluster in a triple-zeta basis, with MP2 in a quadruple-zeta one, in the DFT code (12 atoms): 53 s on 16 vCPUs (Intel Xeon).", "CCSD(T) of a molecule or a capped cluster in a triple-zeta basis, with MP2 in a quadruple-zeta one, in the DFT code (5 atoms): 342 s on 8 vCPUs (Intel Xeon).", "CCSD(T) of a molecule or a capped cluster in a triple-zeta basis, with MP2 in a quadruple-zeta one, in the DFT code (17 atoms): 538 s on 32 vCPUs (AMD EPYC).", "r²SCAN+rVV10 search for saddles and their ends in the DFT code, with the learned potential PET-MAD choosing the steps (100 atoms): 310 s on 16 vCPUs (Intel Xeon)."]}